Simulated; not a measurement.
{"formula": "Bi3In5S12", "space_group": "C2/m", "property": "Seebeck coefficient against doping and temperature", "of": {"carriers": "electrons"}, "method": {"name": "Boltzmann equation at a constant relaxation time, on HSE06's bands with spin–orbit coupling, as our own script fitted them to its levels and r²SCAN's", "program": "The DFT code and BoltzTraP2 26.3.1", "known_error": "In our only tests with gaps over 1 eV in r²SCAN, on three oxides and TiCoSb, whose gaps reach 2.2 eV, it fell short of all 14 measured coefficients, typically by a third. Our checks add no k-points between the lines that a note describes, so a value can occasionally be off by several times what they show, above all where many bands cross near an edge, as in a supercell."}, "notes": ["Each mass is that of one parabolic band with as many electrons and the same conductivity or Seebeck coefficient.", "While one sign of carrier conducts, the coefficient depends on how the relaxation time changes with energy, and not on its length. The second set of values has scattering in proportion to the density of states, which in doped crystals missed measurements by more, nearly always falling short, and sometimes had the wrong sign.", "The highest power factor is sought among the dopings of 10¹⁷ to 10²¹ per cm³ that give the coefficient the carriers' own sign, and leave the Fermi level within 0.5 eV of the gap.", "Doping only moves the Fermi level in the static crystal's bands, which is crude at 10²¹ per cm³. Phonon drag and polarons are left out, and whether the crystal can be so doped or so heated isn't calculated.", "The remaining notes are on the crystal's structure and ground state.", "With spin–orbit coupling a gap in r²SCAN is usually too narrow, so it needn't be nearer the real one than the gap without."], "caution": "Some of these results are doubtful; see the notes after them.", "values": {"net_doping_per_cm3": [1e+18, 1e+19, 1e+20, 1e+21], "seebeck_coefficient_microvolt_per_K": {"300 K": [-552, -354, -159, -36], "600 K": [-621, -423, -227, -69], "900 K": [-669, -470, -274, -100]}, "seebeck_coefficient_with_scattering_by_density_of_states_microvolt_per_K": {"300 K": [-527, -331, -146, 32], "600 K": [-589, -391, -193, -3], "900 K": [-625, -427, -228, -38]}, "seebeck_coefficient_by_axis_microvolt_per_K": {"best conducting": {"300 K": [-559, -361, -163, -29], "600 K": [-622, -424, -227, -64], "900 K": [-667, -469, -272, -96]}, "second": {"300 K": [-537, -340, -152, -38], "600 K": [-615, -417, -222, -62], "900 K": [-662, -464, -268, -91]}, "third": {"300 K": [-488, -291, -109, -128], "600 K": [-625, -428, -251, -141], "900 K": [-714, -516, -326, -154]}}, "conductivity_over_relaxation_time_1e18_per_ohm_m_s": {"300 K": [0.027, 0.27, 2.6, 17], "600 K": [0.023, 0.23, 2.2, 14], "900 K": [0.018, 0.18, 1.7, 12]}, "conductivity_over_relaxation_time_by_axis_1e18_per_ohm_m_s": {"best conducting": {"300 K": [0.067, 0.67, 6.7, 42], "600 K": [0.058, 0.58, 5.6, 36], "900 K": [0.046, 0.46, 4.4, 30]}, "second": {"300 K": [0.0096, 0.094, 0.85, 5.4], "600 K": [0.0074, 0.074, 0.7, 4.4], "900 K": [0.0057, 0.057, 0.54, 3.6]}, "third": {"300 K": [0.0049, 0.047, 0.32, 2.8], "600 K": [0.003, 0.03, 0.27, 2.9], "900 K": [0.0027, 0.027, 0.27, 2.7]}}, "undoped_seebeck_coefficient_microvolt_per_K": {"900 K": -649}, "undoped_seebeck_coefficient_with_scattering_by_density_of_states_microvolt_per_K": {"900 K": -910}, "undoped_seebeck_coefficient_by_axis_microvolt_per_K": {"best conducting": {"900 K": -802}, "second": {"900 K": -11}, "third": {"900 K": null}}, "undoped_conductivity_over_relaxation_time_1e18_per_ohm_m_s": {"900 K": 5e-05}, "undoped_conductivity_over_relaxation_time_by_axis_1e18_per_ohm_m_s": {"best conducting": {"900 K": 0.00012}, "second": {"900 K": 2.4e-05}, "third": {"900 K": 9.2e-06}}, "undoped_carriers_of_each_sign_per_cm3": {"900 K": 2200000000000000.0}, "fermi_level_above_the_conduction_band_bottom_eV": {"300 K": [-0.1, -0.04, 0.03, 0.21], "600 K": [-0.26, -0.14, -0.01, 0.18], "900 K": [-0.45, -0.27, -0.08, 0.16]}, "conductivity_mass_in_electron_masses": {"300 K": [1.0, 1.0, 1.1, 1.7], "600 K": [1.2, 1.2, 1.3, 2.0], "900 K": [1.6, 1.6, 1.6, 2.3]}, "seebeck_mass_in_electron_masses": {"300 K": [1.6, 1.6, 1.4, 1.2], "600 K": [1.3, 1.3, 1.3, 1.2], "900 K": [1.3, 1.3, 1.3, 1.2]}, "highest_power_factor_over_relaxation_time_1e10_W_per_m_K2_s": {"300 K": 6.7, "600 K": 12, "900 K": 16}, "doping_at_that_power_factor_per_cm3": {"300 K": 9e+19, "600 K": 2e+20, "900 K": 3e+20}, "seebeck_coefficient_at_that_power_factor_microvolt_per_K": {"300 K": -172, "600 K": -171, "900 K": -178}, "gap_of_these_bands_eV": 1.92}, "structure": {"cell": {"a": 33.423, "b": 3.892, "c": 14.464, "beta": 90.36}, "sites": [["Bi", "4i", 0.1344, 0, 0.4855], ["Bi", "4i", 0.3228, 0, 0.7699], ["Bi", "4i", 0.447, 0, 0.2902], ["In", "2a", 0, 0, 0], ["In", "2c", 0, 0, 0.5], ["In", "4i", 0.0698, 0, 0.22], ["In", "4i", 0.2179, 0, 0.9161], ["In", "4i", 0.3264, 0, 0.2799], ["In", "4i", 0.4022, 0, 0.0059], ["S", "4i", 0.0057, 0, 0.3187], ["S", "4i", 0.0621, 0, 0.9013], ["S", "4i", 0.1144, 0, 0.6816], ["S", "4i", 0.1251, 0, 0.1028], ["S", "4i", 0.193, 0, 0.3482], ["S", "4i", 0.2217, 0, 0.7372], ["S", "4i", 0.2277, 0, 0.0902], ["S", "4i", 0.3185, 0, 0.4591], ["S", "4i", 0.3376, 0, 0.1016], ["S", "4i", 0.397, 0, 0.6897], ["S", "4i", 0.4472, 0, 0.4729], ["S", "4i", 0.4661, 0, 0.8947]], "relaxed_in": "r²SCAN", "starting_structure": "a calculated one from the Materials Project"}, "ground_state": {"method": "r²SCAN", "program": "dft", "energy_above_hull_meV_per_atom": 10, "magnetic_order": "none"}, "notes_on_the_results": {"notes": ["The bands are r²SCAN's, corrected by a fit to HSE06's own levels at 36 k-points. Near the edges the fit misses a point that is left out of it by about 6 meV, on average.", "The bands have a gap of 1.92 eV, against a gap of 1.53 eV in r²SCAN with spin–orbit coupling.", "The sums count the calculated bands' states within 1.2 eV of the band edges, with BoltzTraP2's limit on the Fermi function's argument (fd._FD_XMAX) set to 60. For the second set, our script finds the mean squared velocity at each energy in bins of 0.005 meV, on up to eight randomly shifted k-meshes.", "BoltzTraP2 interpolated the bands from 847 k-points that symmetry leaves distinct, and misses further points near the edges by about 1 meV. The crystal's lattice planes lie up to 16.7 Å apart, so each k-point near a band edge was put on a line of 16 across the zone, at right angles to those planes. As a check, the sums were repeated with lines of half as many, and with a Fourier series that is smoother from one line to the next, each time with other random shifts. That changes the given tables of Seebeck coefficients and conductivities by 3% or less, with a coefficient's size taken as at least 86 μV/K and at most 500. Any that it changes by over 5%, or doesn't give, is null, as is an axis's coefficient wherever its conductivity is. So is any mass or power factor that rests on one, or itself changes by over 10%, or whose best doping isn't settled.", "The undoped values hang on the gap, and the coefficient above all on the assumption that electrons and holes have the same relaxation time. At 900 K they hold only for a perfect crystal, since a real one's defects can outnumber so few carriers. At 300 and 600 K so few carriers cross the gap that they aren't given.", "The values without an axis are for grains of all orientations side by side. In so low a symmetry the axes are the conductivity's principal ones, which are found anew at each doping and temperature. It can conduct under 5% as well along the third as it does at best, so the coefficient there is of little use.", "The remaining notes are on the crystal's structure and ground state.", "The ground state's band edges weren't searched for again with spin–orbit coupling, so its gap with that may be too wide.", "Spin–orbit coupling narrows the gap in r²SCAN little, if at all. In our tests on such compounds of Pb, Bi or Po, that gap was typically 20 to 30% narrower than HSE06's, which may itself be too wide."]}, "run_times": {"this_property": ["r²SCAN+SOC single point with band energies, 7 runs (40 atoms, 20 k-points): from 43 s (bands at 6 k-points) to 2.5 min (bands at 40 k-points) on 16 vCPUs (AMD EPYC), summing to 12 min.", "Gaussian-process model of a hybrid's correction to the bands, 3 runs: 1 to 3 s each on 4 vCPUs (Intel Xeon), summing to 6 s.", "HSE06+SOC single point with band energies, 5 runs (40 atoms, 10 k-points, bands at 6 k-points, light settings): 7.2 to 11 min each on 32 vCPUs (Intel Xeon), summing to 45 min.", "r²SCAN+SOC single point with band energies, 17 runs (40 atoms, 20 k-points): from 2.1 min to 14 min (both of those: bands at 41 k-points) on 16 vCPUs (Intel Xeon), summing to 2.0 h.", "BoltzTraP2, band interpolation and Boltzmann transport, 3 runs (40 atoms, 35 bands): from 18 s (435 irreducible k-points) to 40 s (847 irreducible k-points) on 4 vCPUs (Intel Xeon), summing to 96 s.", "Together these used 60 vCPU-hours."]}}